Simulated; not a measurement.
{"formula": "Na6Si3OS8", "space_group": "P2_1/c", "property": "relaxed structure and ground state", "method": {"name": "LAK", "program": "VASP 6.6.1", "in_general": "The crystal is relaxed with density functional theory in VASP, a plane-wave PAW code, using LAK, a meta-GGA functional, with spin. DFT starts from a learned potential's guess (PET-MAD or PET-OMat) where that lies near the starting structure, and from the starting structure too where the guess goes far. A few collinear magnetic orders are tried wherever a moment survives, and the relaxation keeps the starting symmetry unless such an order lowers it. All this is at 0 K, for perfectly ordered crystals, without zero-point energy, spin–orbit coupling, a Hubbard U or long-range dispersion forces. VASP gives the energies, forces and stresses, and our own optimiser moves the atoms and the cell, with the stress corrected for the finite cutoff."}, "values": {"volume_Å3_per_atom": 21.67, "density_g_per_cm3": 2.11, "formation_energy_eV_per_atom": -1.39, "band_gap_eV": 4.3, "least_direct_gap_eV": 4.37, "magnetic_order": "none"}, "structure": {"cell": {"a": 6.773, "b": 14.203, "c": 17.492, "beta": 111.98}, "sites": [["Na", "4e", 0.0045, 0.0747, 0.087], ["Na", "4e", 0.0731, 0.6526, 0.8672], ["Na", "4e", 0.0999, 0.1863, 0.323], ["Na", "4e", 0.2705, 0.0635, 0.5254], ["Na", "4e", 0.3459, 0.5, 0.2914], ["Na", "4e", 0.4593, 0.1722, 0.9868], ["Si", "4e", 0.1894, 0.6455, 0.6502], ["Si", "4e", 0.3035, 0.6423, 0.1243], ["Si", "4e", 0.4893, 0.2322, 0.1756], ["O", "4e", 0.1851, 0.7414, 0.1293], ["S", "4e", 0.0857, 0.5367, 0.1229], ["S", "4e", 0.1066, 0.1158, 0.8451], ["S", "4e", 0.2105, 0.2462, 0.0725], ["S", "4e", 0.2457, 0.6753, 0.3423], ["S", "4e", 0.2876, 0.5609, 0.574], ["S", "4e", 0.4131, 0.1404, 0.261], ["S", "4e", 0.417, 0.6352, 0.0296], ["S", "4e", 0.433, 0.6281, 0.7743]], "relaxed_in": "LAK", "starting_structure": "a measured one from the Crystallography Open Database", "before_relaxation": {"space_group": "P2_1/c", "cell": {"a": 6.801, "b": 14.341, "c": 17.514, "beta": 112.29}, "sites": [["Na", "4e", 0.0116, 0.0765, 0.0881], ["Na", "4e", 0.0699, 0.6512, 0.8616], ["Na", "4e", 0.1075, 0.186, 0.327], ["Na", "4e", 0.2742, 0.0625, 0.5278], ["Na", "4e", 0.3455, 0.5009, 0.2918], ["Na", "4e", 0.4573, 0.1704, 0.9873], ["Si", "4e", 0.1939, 0.6462, 0.6509], ["Si", "4e", 0.3045, 0.6436, 0.1243], ["Si", "4e", 0.4916, 0.2331, 0.1772], ["O", "4e", 0.186, 0.7423, 0.1277], ["S", "4e", 0.0889, 0.539, 0.1229], ["S", "4e", 0.0972, 0.1156, 0.8424], ["S", "4e", 0.2138, 0.2475, 0.0738], ["S", "4e", 0.2456, 0.6774, 0.3407], ["S", "4e", 0.2883, 0.5613, 0.5746], ["S", "4e", 0.4139, 0.1415, 0.2609], ["S", "4e", 0.4199, 0.6358, 0.0308], ["S", "4e", 0.4365, 0.6293, 0.7738]]}}, "measured": ["The calculation began from the structure of COD 7044187 (Wu et al., Dalton Trans., 2017, doi:10.1039/C7DT03125D)."], "notes_on_the_results": {"notes": ["Relaxed Na₆Si₃OS₈: space group P2_1/c, 72 atoms in the primitive cell, 21.67 Å³ per atom, 2.11 g/cm³", "Neighbours: Na1 has 6 S at 2.78 to 3.39 Å and 1 Si at 3.40 Å [NaS₆ octahedron, uneven bonds, angles 65 to 102°]. Na2 has 6 S (4 at 2.81 to 2.93 and 2 at 3.42 to 3.49 Å) [1 more S at 4.04 Å]. Na3 has 1 O at 2.50 Å, 5 S (4 at 2.80 to 2.97 and 1 at 3.40 Å) and 2 Si at 3.23 and 3.25 Å. Na4 has 6 S (5 at 2.82 to 2.98 and 1 at 3.45 Å) and 1 Si at 3.36 Å [NaS₆ octahedron, uneven bonds, angles 63 to 103°]. Na5 has 6 S at 2.71 to 2.93 Å [NaS₆ octahedron, angles 73 to 104°]. Na6 has 5 S (1 at 2.82, 2 at 2.84 and 2 at 2.91 Å) [NaS₅ square pyramid]. Si1 and Si2 have 1 O at 1.64 Å and 3 S at 2.07 to 2.20 Å [SiOS₃ tetrahedron, angles 104 to 117°]. Si3 has 4 S at 2.08 to 2.19 Å [SiS₄ tetrahedron, angles 106 to 117°]. O has 2 Si at 1.64 Å (152° apart) and 1 Na at 2.50 Å. S1 and S4 have 1 Si at 2.10 Å and 5 Na at 2.81 to 2.97 Å. S2 has 1 Si at 2.08 Å and 5 Na at 2.71 to 3.49 Å. S3 and S5 have 1 Si at 2.08 Å and 4 Na at 2.78 to 2.90 Å. S6 has 2 Si at 2.19 and 2.20 Å (106° apart) and 3 Na (1 at 2.80, 1 at 2.93 and 1 at 3.39 Å). S7 has 1 Si at 2.07 Å and 5 Na (4 at 2.82 to 2.98 and 1 at 3.40 Å). S8 has 2 Si at 2.15 and 2.19 Å (106° apart) and 3 Na (1 at 2.86, 1 at 3.42 and 1 at 3.45 Å). The shortest Si–Si distance is 3.18 Å and Na–Na 3.60 Å.", "Formation energy: −1.390 eV per atom, from bcc Na (space group Im-3m), Si (space group Fd-3m), O₂ molecules and orthorhombic S₈ (space group Fddd).", "Magnetism: no moments survive from a start with parallel spins.", "Band gap (LAK): 4.30 eV, indirect, from the zone-boundary point k = (0.5, 0, 0) to Γ. The least direct gap is 4.37 eV, at the zone-boundary point k = (0.5, 0, 0). Here k is in the reciprocal axes of the conventional cell."]}, "run_times": {"this_calculation": ["The learned potential PET-MAD, first guess at the structure, which DFT may not use (72 atoms): 26 s on 4 vCPUs (AMD EPYC).", "VASP, LAK single point, 2 runs (72 atoms): 23 min (16 k-points) and 23 min (4 k-points, spin-polarised, light settings) on 16 vCPUs (AMD EPYC).", "The learned potential PET-OMat, finite-difference Hessian to precondition DFT's relaxation (72 atoms): 35 s on 4 vCPUs (AMD EPYC).", "VASP, LAK relaxation (72 atoms, 4 k-points, 16 steps): 2.6 h on 32 vCPUs (AMD EPYC).", "VASP, LAK single point with band energies (72 atoms, 8 k-points, bands at 77 k-points): 99 min on 32 vCPUs (Intel Xeon).", "Together these used 149 vCPU-hours."]}}